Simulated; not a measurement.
{"formula": "SrNi3Sn2", "space_group": "P6_3/mmc", "property": "plasma frequency and Fermi velocity", "method": {"name": "r²SCAN", "program": "The DFT code and BoltzTraP2 26.3.1", "known_error": "In our tests on 28 metals, its plasma frequencies missed the measured ones by 13% in the median and were mostly too high, most of all in the magnets Fe and FeSn, at 1.7 and 2.6 times the measured."}, "notes": ["BoltzTraP2 interpolated the bands from 1232 irreducible k-points. The sums over the Fermi surface are at 300 K, without spin–orbit coupling. The plasma frequency is Drude's, unscreened. All electrons are taken to have one mean free path λ, which isn't calculated. Correlations that make electrons heavier are left out."], "values": {"plasma_frequency_eV": 4.45, "rms_fermi_velocity_1e5_m_per_s": 5.54, "resistivity_times_mean_free_path_1e-16_ohm_m2": 14.9, "lowest_plasma_frequency_eV": 1.43, "highest_plasma_frequency_eV": 5.36, "resistivity_times_mean_free_path_along_best_axis_1e-16_ohm_m2": 10.5, "resistivity_times_mean_free_path_along_worst_axis_1e-16_ohm_m2": 84.1}, "structure": {"cell": {"a": 4.241, "c": 15.022}, "sites": [["Sr", "2b", 0, 0, 0.25], ["Ni", "2a", 0, 0, 0], ["Ni", "4f", "1/3", "2/3", 0.0684], ["Sn", "4f", "1/3", "2/3", 0.5984]], "relaxed_in": "r²SCAN", "starting_structure": "a calculated one from the Alexandria database"}, "ground_state": {"method": "r²SCAN", "program": "dft", "energy_above_hull_meV_per_atom": 47, "magnetic_order": "none"}, "notes_on_the_results": {"notes": ["The plasma frequency is 5.36 eV in the ab plane and 1.43 along c, with a root mean square of 4.45. On their own k-mesh, these sums have 0.48 states per eV and atom at the Fermi level.", "The resistivity times λ is 10.5 × 10⁻¹⁶ Ω m² in the ab plane and 84.1 along c, with a harmonic mean of 14.9."]}, "run_times": {"this_property": ["r²SCAN single point with band energies (12 atoms, 243 k-points, bands at 32 k-points): 20 s on 4 vCPUs (AMD EPYC).", "r²SCAN single point with band energies, 9 runs (12 atoms, 243 k-points): from 13 s (bands at 90 k-points) to 32 s (bands at 320 k-points) on 16 vCPUs (AMD EPYC), summing to 3.7 min.", "BoltzTraP2, band interpolation and Boltzmann transport, 5 runs (12 atoms, 9 bands): from 5 s (32 irreducible k-points) to 14 s (1,232 irreducible k-points) on 4 vCPUs (AMD EPYC), summing to 39 s.", "Together these used 63 vCPU-minutes."]}}